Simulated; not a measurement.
{"formula": "KNpO2(NO3)3", "space_group": "C2/c", "property": "lattice thermal conductivity", "of": {"temperature_K": 300}, "method": {"name": "harmonic phonons by finite displacements in r²SCAN", "program": "The DFT code for the forces and phonopy 4.13 for the interpolation, with our own scripts for the force constants and sums"}, "notes": ["Wavevectors q are in the reciprocal axes of the conventional cell.", "The vibrations are calculated without spin–orbit coupling, which can shift them with such heavy atoms.", "We haven't tested the vibrations of any compound of Np, Pu, Am or Cm against measurement.", "The remaining notes are on the crystal's structure and ground state.", "A partly filled 5f shell has several states in r²SCAN, and a calculation can end in one that is up to 0.1 eV per atom above the lowest, with another gap and another ranking of the magnetic orders. An order of the 5f electrons can distort a crystal far more here than it really does: in our tests it strained a cubic one by 3.5%.", "The ground state's moments on neptunium are the spins alone, without the orbital moments that spin–orbit coupling brings. The real moments on neptunium, and their order, may be quite different, or they may vanish.", "r²SCAN puts the filled 5f levels of neptunium too high and the empty ones too low, so the real gap may be much wider than r²SCAN's, as it was by 1.5 to 2 eV in our tests of three dioxides.", "With spin–orbit coupling a gap in r²SCAN is usually too narrow, so it needn't be nearer the real one than the gap without.", "r²SCAN can choose the wrong magnetic order, or give one to a crystal that really has none."], "caution": "Some of these results are doubtful; see the notes after them.", "structure": {"cell": {"a": 13.431, "b": 9.708, "c": 7.799, "beta": 115.88}, "sites": [["K", "4c", 0.25, 0.25, 0], ["Np", "4e", 0, 0.2303, 0.25], ["N", "4e", 0, 0.527, 0.25], ["N", "8f", 0.1651, 0.0779, 0.5702], ["O", "4e", 0, 0.6517, 0.25], ["O", "8f", 0.0684, 0.4568, 0.3899], ["O", "8f", 0.0962, 0.2312, 0.1553], ["O", "8f", 0.0983, 0.0191, 0.4166], ["O", "8f", 0.1499, 0.2066, 0.5799], ["O", "8f", 0.238, 0.0155, 0.6981]], "relaxed_in": "r²SCAN", "starting_structure": "a calculated one from the Materials Project"}, "values": {"conductivity_W_per_m_K": null}, "ground_state": {"method": "r²SCAN", "program": "dft", "energy_above_hull_meV_per_atom": 0, "magnetic_order": "ferromagnetic", "kind_of_order_is_decided_in_this_method": false}, "notes_on_the_results": {"notes": ["No conductivity was calculated, since the Boltzmann equation needs every phonon to be real.", "Harmonic force constants are symmetric, but those from this crystal's frozen waves depart from that by up to 5.2 eV/Å², where under 0.01 is usual. So the waves' forces are unsound, perhaps because the electrons didn't keep one state as the atoms moved, and they don't show whether the crystal would distort. None of the spectrum's numbers counts as a value.", "There are imaginary modes at 5 of the 6 wavevectors that were calculated. The lowest calculated mode is 374i cm⁻¹ at q = (1/2, 1/2, 0). It has 62% of its kinetic energy on O and 31% on K. K moves furthest.", "The remaining notes are on the crystal's structure and ground state.", "The crystal's relaxation began in space group R-3c with 32 atoms in the primitive cell, and didn't keep that symmetry.", "The magnetic order is undecided, since the lowest states are too close to rank with confidence."], "on_the_method": {"known_error": "This calculation's forces are unsound, so the errors that the method had in our tests don't apply to it."}}, "run_times": {"this_property": ["r²SCAN single point, 229 runs (spin-polarised): from 55 s (32 atoms, 4×4×4 k-mesh) to 20 min (64 atoms, 32 k-points) on 16 vCPUs, summing to 33 h.", "r²SCAN single point, with its SCF unconverged, 2 runs (64 atoms, 32 k-points, spin-polarised): 19 to 25 min each on 16 vCPUs (AMD EPYC).", "PBEsol+U single point, 2 runs (32 atoms, 24 k-points, spin-polarised): 40 to 43 s each on 4 vCPUs (AMD EPYC).", "PBEsol+U single point (32 atoms, 80 k-points, spin-polarised): 37 s on 16 vCPUs (AMD EPYC).", "PBEsol+U search for the lowest filling of the orbitals (32 atoms, 9 k-points, spin-polarised, light settings): 2.0 min on 4 vCPUs (AMD EPYC).", "PBEsol+U relaxation (32 atoms, 24 k-points, spin-polarised, 8 steps): 1.9 min on 16 vCPUs (AMD EPYC).", "PBEsol+U single point with band energies, 2 runs (32 atoms, 80 k-points, spin-polarised): 40 s (bands at 39 k-points) and 66 s (bands at 71 k-points) on 16 vCPUs (AMD EPYC).", "PBEsol+U DFPT permittivity and Born charges with their ground state (32 atoms, 36 k-points, 4×4×4 k-mesh for the field's response in a reduced basis, spin-polarised): 6.9 min on 16 vCPUs (AMD EPYC).", "phonopy, phonon spectrum and thermal properties from given force constants (32 atoms): 10 s on 4 vCPUs (AMD EPYC).", "phonopy, phonon density of states from given force constants (32 atoms): 4 s on 4 vCPUs (AMD EPYC).", "Together these used 544 vCPU-hours."]}}